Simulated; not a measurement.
{"formula": "FeSi2", "space_group": "Cmce", "property": "large polarons", "method": {"name": "r²SCAN, by Fröhlich's model and Feynman's solution of it, from the band masses, the Born charges and the vibrations at Γ", "program": "dft", "known_error": "In our tests on six simple semiconductors and halides, the electrons' coupling lay within 20% of the value that follows from measurements in five (listed by Devreese, arXiv:cond-mat/0004497) and was half of it in CuCl (whose measured phonon we took from memory), and holes, edges of d or f bands and compounds of Pb, Bi or Po weren't tested."}, "notes": ["Masses are in electron masses, at the polar phonons' energy from each band edge, and α is the Fröhlich coupling. The model leaves out short-range forces, which can trap a carrier whatever its α.", "Here k is in the reciprocal vectors of the cell that is given.", "The remaining notes are on the crystal's structure and ground state.", "In an intermetallic compound, boride, carbide or silicide of a transition metal, the gap in r²SCAN can be too wide as well as too narrow."], "caution": "Some of these results are doubtful; see the notes after them.", "values": {"electron_frohlich_coupling": 0.828, "electron_polaron_binding_meV": 48, "electron_polaron_mass_m_e": 4.7, "hole_frohlich_coupling": 0.18, "hole_polaron_binding_meV": 10, "hole_polaron_mass_m_e": null, "mean_longitudinal_polar_phonon_meV": 57}, "structure": {"cell": {"a": 9.814, "b": 7.704, "c": 7.755}, "sites": [["Fe", "8d", 0.2168, 0, 0], ["Fe", "8f", 0, 0.1932, 0.1878], ["Si", "16g", 0.1267, 0.0444, 0.727], ["Si", "16g", 0.1282, 0.2265, 0.4506]], "relaxed_in": "r²SCAN", "starting_structure": "a measured one from the Crystallography Open Database"}, "ground_state": {"method": "r²SCAN", "program": "dft", "energy_above_hull_meV_per_atom": 0, "magnetic_order": "none"}, "notes_on_the_results": {"notes": ["ε∞ is 21.01 and ε₀ is 39.2, and 1/ε∞ − 1/ε₀, as a mean over directions, is 0.0221. The longitudinal polar modes that screen most lie between 50 and 63 meV.", "Electrons, at a point near k = (0.19, 0, 0.33): the conductivity mass is 3.9, and α uses ⟨√m⟩² = 5.9. Summed over the polar modes, α is 0.83, and with a mean phonon of 57 meV the length √(ħ/2mω) is 3.4 Å. The polaron is bound by 47.9 meV, and its mass is 4.7. With the band's anisotropy, the coupling adds to the polaron's mass, to first order, as α = 1.02 would in a round band. By direction and band, the masses run from about 2.6 to 23 or more, so one mass stands for them only roughly. So heavy a carrier, with so short a length, may really be a small polaron, which this model doesn't describe. Another valley at the zone-boundary point k = (1, 0, 0), 0.07 eV further from the gap, is left out.", "Holes, at the zone-boundary point k = (1, 0, 0): the conductivity mass is 0.30, and α uses ⟨√m⟩² = 0.28. Summed over the polar modes, α is 0.18, and with a mean phonon of 57 meV the length √(ħ/2mω) is 15.5 Å. The polaron is bound by 10.3 meV, and its mass is 0.31. Another valley at a point near k = (0, 0, 0.29), 0.09 eV further from the gap, is left out. By another interpolation of the bands, summed over the whole zone with any other valleys, the conductivity mass is about 0.35 instead, so the polaron's mass counts as no value.", "Each band within 0.12 eV of an edge is calculated out to 0.4 Å⁻¹ from it, and interpolated smoothly between the calculated directions. The conductivity mass is from the carriers' mean squared speed in those bands, by Boltzmann's weights. Their kT is set to two fifths of the phonons' energy, so that a parabolic band's current would be carried at that energy.", "For the coupling and the range of masses, a band is taken as a parabola in each direction, which understates α and the polaron's mass where it flattens further out. Where it doesn't reach the phonons' energy, the parabola is fitted where it comes nearest to that, and is rough. In the coupling, a split-off band counts by its Boltzmann factor at 300 K, or is left out if it's over 0.04 eV away and flat in some direction. A polaron's mass is the conductivity mass times the factor that Feynman's whole solution gives for the ellipsoid that best fits its band.", "With so narrow a calculated gap, ε∞ and a light band's mass can be far off, and the polarons' values with them."]}, "run_times": {"this_property": ["r²SCAN DFPT Γ-point phonons, permittivity and Born charges with their ground state (24 atoms, 72 k-points, 480-point k-mesh for the field's response in a reduced basis): 14 min on 16 vCPUs (AMD EPYC).", "r²SCAN DFPT permittivity and Born charges with their ground state (24 atoms, 300 k-points, 3,840-point k-mesh for the field's response in a reduced basis): 32 min on 32 vCPUs (AMD EPYC).", "r²SCAN single point with band energies, 3 runs (24 atoms, 72 k-points): from 6 s (bands at 18 k-points) to 18 s (bands at 197 k-points) on 16 vCPUs (AMD EPYC), summing to 32 s.", "r²SCAN single point with band energies, 9 runs (24 atoms, 72 k-points): from 17 s (bands at 7 k-points) to 1.9 min (bands at 197 k-points) on 4 vCPUs, summing to 5.8 min.", "Together these used 21 vCPU-hours."]}}